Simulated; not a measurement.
{"formula": "HoAuGe", "space_group": "P6_3mc", "property": "electron–phonon coupling and superconductivity", "method": {"name": "An attempt at harmonic phonons and their coupling to the electrons by linear response in r²SCAN, without spin–orbit coupling, and then at the isotropic Eliashberg equations, with an assumed μ* of 0.13, the conventional value (arXiv:cond-mat/9604124), which we take at the phonons' root mean square energy", "program": "our DFT code"}, "notes": ["Our DFT code relaxed the crystal again in r²SCAN, where its volume is the same. Linear response gave its harmonic phonons and their coupling to the electrons, on a mesh that stands for a supercell 13 Å wide. The electrons' smearing of 0.4 eV, with which the phonons were calculated, can hide a weak charge-density wave. For the sums over the Fermi surface, the phonons and their coupling were interpolated onto a much denser mesh.", "The 4f moments of Ho, which would break the pairs and could remove any transition, are left out. Spin–orbit coupling is left out, which may matter with Au.", "The remaining notes are on the crystal's structure and ground state.", "Ho is calculated as trivalent, with its 4f electrons held in the core, so their moment and levels are left out. Its PAW file is pslibrary's, regenerated with an added f projector that was set by agreement with VASP.", "The ground state's values with spin–orbit coupling are our DFT code's without it, plus the changes that VASP finds in r²SCAN, since our DFT code can't add it with our PAW files that hold 4f electrons in the core."], "caution": "Some of these results are doubtful; see the notes after them.", "structure": {"cell": {"a": 4.416, "c": 7.282}, "sites": [["Ho", "2a", 0, 0, 0], ["Au", "2b", "1/3", "2/3", 0.2083], ["Ge", "2b", "1/3", "2/3", 0.7927]], "relaxed_in": "r²SCAN", "starting_structure": "a measured one from the Crystallography Open Database"}, "values": {"electron_phonon_coupling_lambda": null, "superconducting_temperature_without_4f_moments_K": null}, "ground_state": {"method": "r²SCAN", "program": "our DFT code", "energy_above_hull_meV_per_atom": 0, "magnetic_order_without_4f_moments": "none"}, "notes_on_the_results": {"notes": ["No value is given. It is a semimetal or a poor metal, with a plasma energy of 1.1 eV in r²SCAN, whose few carriers depend too much on the functional and the mesh.", "The run's numbers follow all the same. They may be far off.", "Coupling: λ = 0.21, with 0.14 states per eV per atom at r²SCAN's Fermi level. The phonons that couple have a logarithmic mean of 8.9 meV and a root mean square of 11.5 meV, so λ⟨ω²⟩ = 28 meV². That product goes inversely as the mass of the atoms that move, so it weighs light atoms most, and compares the strength of scattering only between crystals of like masses. The highest phonon is 26.1 meV.", "Phonons under 9.1 meV give half of λ. By wavevector, the 10% of the zone that couples most strongly gives half. The three lowest of the 18 branches give 32%. By the atoms that move, Ho gives 0.07, Au gives 0.10 and Ge gives 0.04.", "Transition: the isotropic Eliashberg equations give none down to 0.1 K with an assumed repulsion of μ* = 0.13, or even 0.10.", "The coupling makes the electrons 1 + λ = 1.21 times as heavy, and with that their heat capacity over the temperature is γ = 1.24 mJ/(mol K²) per formula unit. The bands alone give a plasma energy of E = 1.1 eV and a Fermi speed of v = 0.27 × 10⁶ m/s, in the mean over directions. With no isotropic transition, no gap, penetration depth or coherence length is given.", "With an eighth of the points on the mesh for the Fermi surface, λ comes out 5% higher. That is usually mostly the coarser mesh's own error, and no error bar. The density of states on the mesh for the Fermi surface is 3% above the converged one, so λ is probably about as much too high. The figure that is given for the states at the Fermi level is the converged one, and not the mesh's. The phonons' own mesh wasn't refined. At q = (0.5, 0, 0) and q = (0.5, 0, 0.5) in the reciprocal axes of the cell that is given, where a distortion would double the primitive cell, the phonons are merely interpolated, so an instability there could be missed.", "The remaining notes are on the crystal's structure and ground state.", "Learned potentials relaxed some other structures of this formula and put them higher, and DFT didn't calculate them, so one may still be lower."], "on_the_method": {"known_error": "In our tests on 39 superconductors it gave 0.3 to 5.5 times the measured transition temperature, and typically 1.3 times, on 20 its λ was typically 1.5 times the value inferred from experiment, and a few metals that hardly superconduct, or don't, got transitions of up to 12 K, but no crystal in those tests has 4f moments. Those runs had passed the checks that this one failed."}}, "run_times": {"this_property": ["Our DFT code, r²SCAN single point, 2 runs (6 atoms): 6 s (100 k-points) and 14 s (847 k-points) on 4 vCPUs (AMD EPYC).", "Our DFT code, r²SCAN relaxation (6 atoms, 405 k-points, 2 steps): 7 s on 4 vCPUs (AMD EPYC).", "Our DFT code, r²SCAN DFPT electron–phonon coupling with its ground state, Boltzmann resistivity and Eliashberg equations (6 atoms, 486 k-points, 18-point q-mesh, 3,888-point fine k- and q-mesh): 19 min on 60 vCPUs (Intel Xeon).", "Together these used 19 vCPU-hours."]}}